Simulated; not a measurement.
{"series": "HfO2 with n Ca on cation sites and 2n Ta on cation sites, in a cell of 32 formula units, stress-free", "what_changes": "the number n", "about": "These values are gathered from the members' own records, and the series may have further members that aren't given here. A pair of members is compared in the methods that have both. The methods disagree on it if two put it in opposite orders, each by more than any stated margin, and it's otherwise too close to tell if one is within that margin. Signs are counted likewise. A percentage is null where the mean size is within the margin. Agreement between methods doesn't show that they're right.", "quantities": [{"quantity": "the monoclinic (P2₁/c) phase's energy over the polar phase's, in meV per formula unit", "methods_and_checks": ["DFT, from structures that the learned potential PET-MAD proposed. Each semilocal functional has its own relaxations, and any other method is a single point on those of r²SCAN+rVV10. The nearest checks against measurements follow, for r²SCAN+rVV10. The tetragonal phase's energy over the monoclinic's at 0 K, against the heats of that change in hot HfO2 and ZrO2: 28% too high on 2 values (mark 30%); the change is 98% off. This missed our marks. Whether the dopants with which one lab found a high remanent polarisation (Y, La, Sr, Ba, Nd, Sm and Er) favour polar over monoclinic HfO2, at 6.25%, more than those with a low one (Al, Ga, In, Mg, Co and Ni): 42 of 42 pairs go the right way. This met our marks. The order within either group wasn't tested. Which way HfO2's phases move with more Y, Sr, Ba, Mg or Ce, against experiment: 5 of 6 go the right way. This met our marks. The wrong one is Mg's."], "members": [{"member": "n = 0 (Hf32O64)", "r²SCAN+rVV10": -44.2, "r²SCAN": -61.7, "PBEsol": -60.8, "LDA": -49.6, "HSE06": -69.3, "RPA@r²SCAN": -45.1}, {"member": "n = 1 (Hf29Ta2CaO64)", "r²SCAN+rVV10": -41.3, "r²SCAN": -58.2, "PBEsol": -57.8, "LDA": -46.8, "HSE06": -65.9}, {"member": "n = 2 (Hf26Ta4Ca2O64)", "r²SCAN+rVV10": -58.1, "r²SCAN": -73.9, "PBEsol": -73.3, "LDA": -63.0, "HSE06": -82.4}], "agreement": {"margin": 2.0, "all methods": {"on_each_member's_sign": {"agree": 3, "disagree": 0}, "on_each_pair's_order": {"agree": 3, "disagree": 0}}, "r²SCAN against r²SCAN+rVV10": {"on_each_member's_sign": {"agree": 3, "disagree": 0}, "on_each_pair's_order": {"agree": 3, "disagree": 0}, "mean_difference": -16.7, "mean_absolute_difference_as_percent_of_the_mean_size": 35.0, "mean_absolute_difference_in_changes_between_members_as_percent_of_their_mean_size": 10.1}, "PBEsol against r²SCAN+rVV10": {"on_each_member's_sign": {"agree": 3, "disagree": 0}, "on_each_pair's_order": {"agree": 3, "disagree": 0}, "mean_difference": -16.1, "mean_absolute_difference_as_percent_of_the_mean_size": 33.6, "mean_absolute_difference_in_changes_between_members_as_percent_of_their_mean_size": 8.3}, "LDA against r²SCAN+rVV10": {"on_each_member's_sign": {"agree": 3, "disagree": 0}, "on_each_pair's_order": {"agree": 3, "disagree": 0}, "mean_difference": -5.27, "mean_absolute_difference_as_percent_of_the_mean_size": 11.0, "mean_absolute_difference_in_changes_between_members_as_percent_of_their_mean_size": 3.6}, "HSE06 against r²SCAN+rVV10": {"on_each_member's_sign": {"agree": 3, "disagree": 0}, "on_each_pair's_order": {"agree": 3, "disagree": 0}, "mean_difference": -24.7, "mean_absolute_difference_as_percent_of_the_mean_size": 51.5, "mean_absolute_difference_in_changes_between_members_as_percent_of_their_mean_size": 4.8}}}, {"quantity": "the tetragonal (P4₂/nmc) phase's energy over the polar phase's, in meV per formula unit", "methods_and_checks": ["DFT, from structures that the learned potential PET-MAD proposed. Each semilocal functional has its own relaxations, and any other method is a single point on those of r²SCAN+rVV10. The nearest checks against measurements follow, for r²SCAN+rVV10. The tetragonal phase's energy over the monoclinic's at 0 K, against the heats of that change in hot HfO2 and ZrO2: 28% too high on 2 values (mark 30%); the change is 98% off. This missed our marks. Whether the dopants with which one lab found a high remanent polarisation (Y, La, Sr, Ba, Nd, Sm and Er) favour polar over monoclinic HfO2, at 6.25%, more than those with a low one (Al, Ga, In, Mg, Co and Ni): 42 of 42 pairs go the right way. This met our marks. The order within either group wasn't tested. Which way HfO2's phases move with more Y, Sr, Ba, Mg or Ce, against experiment: 5 of 6 go the right way. This met our marks. The wrong one is Mg's."], "members": [{"member": "n = 0 (Hf32O64)", "r²SCAN+rVV10": 81.3, "r²SCAN": 82.7, "PBEsol": 75.3, "LDA": 68.3, "HSE06": 77.2, "RPA@r²SCAN": 74.4}, {"member": "n = 1 (Hf29Ta2CaO64)", "note": "Its own record lists a doubt. The cell that is listed as tetragonal is so only on average. It has distorted with the cell's own period, and only 38% of the Hf and Zr that could have eight bonds keep them. An undistorted tetragonal phase would lie higher.", "r²SCAN+rVV10": 55.2, "r²SCAN": 55.6, "PBEsol": 50.9, "LDA": 47.5, "HSE06": 50.6}, {"member": "n = 2 (Hf26Ta4Ca2O64)", "note": "Its own record lists a doubt. The cell that is listed as tetragonal is so only on average. It has distorted with the cell's own period, and only 31% of the Hf and Zr that could have eight bonds keep them. An undistorted tetragonal phase would lie higher.", "r²SCAN+rVV10": 48.3, "r²SCAN": 39.0, "PBEsol": 44.3, "LDA": 40.6, "HSE06": 33.6}], "agreement": {"margin": 2.0, "all methods": {"on_each_member's_sign": {"agree": 3, "disagree": 0}, "on_each_pair's_order": {"agree": 3, "disagree": 0}}, "r²SCAN against r²SCAN+rVV10": {"on_each_member's_sign": {"agree": 3, "disagree": 0}, "on_each_pair's_order": {"agree": 3, "disagree": 0}, "mean_difference": -2.5, "mean_absolute_difference_as_percent_of_the_mean_size": 6.0, "mean_absolute_difference_in_changes_between_members_as_percent_of_their_mean_size": 32.4}, "PBEsol against r²SCAN+rVV10": {"on_each_member's_sign": {"agree": 3, "disagree": 0}, "on_each_pair's_order": {"agree": 3, "disagree": 0}, "mean_difference": -4.77, "mean_absolute_difference_as_percent_of_the_mean_size": 7.7, "mean_absolute_difference_in_changes_between_members_as_percent_of_their_mean_size": 6.1}, "LDA against r²SCAN+rVV10": {"on_each_member's_sign": {"agree": 3, "disagree": 0}, "on_each_pair's_order": {"agree": 3, "disagree": 0}, "mean_difference": -9.47, "mean_absolute_difference_as_percent_of_the_mean_size": 15.4, "mean_absolute_difference_in_changes_between_members_as_percent_of_their_mean_size": 16.1}, "HSE06 against r²SCAN+rVV10": {"on_each_member's_sign": {"agree": 3, "disagree": 0}, "on_each_pair's_order": {"agree": 3, "disagree": 0}, "mean_difference": -7.8, "mean_absolute_difference_as_percent_of_the_mean_size": 12.7, "mean_absolute_difference_in_changes_between_members_as_percent_of_their_mean_size": 32.1}}}, {"quantity": "the polar phase's gap, in eV", "methods_and_checks": ["DFT, from structures that the learned potential PET-MAD proposed. Each semilocal functional has its own relaxations, and any other method is a single point on those of r²SCAN+rVV10. The gap counts a defect's level. The nearest checks against measurements follow. The HSE06 gap, against a film of Hf0.5Zr0.5O2: 6% too high on 1 value (mark 10%). This met our marks."], "members": [{"member": "n = 0 (Hf32O64)", "r²SCAN+rVV10": 4.98, "r²SCAN": 4.98, "PBEsol": 4.38, "LDA": 4.37, "HSE06": 6.14, "G₀W₀@r²SCAN": 6.47}, {"member": "n = 1 (Hf29Ta2CaO64)", "r²SCAN+rVV10": 4.19, "r²SCAN": 4.2, "PBEsol": 3.69, "LDA": 3.68, "HSE06": 5.33}, {"member": "n = 2 (Hf26Ta4Ca2O64)", "r²SCAN+rVV10": 3.92, "r²SCAN": 3.97, "PBEsol": 3.46, "LDA": 3.41, "HSE06": 5.02}], "agreement": {"margin": 0.03, "all methods": {"on_each_member's_sign": {"agree": 3, "disagree": 0}, "on_each_pair's_order": {"agree": 3, "disagree": 0}}, "r²SCAN against r²SCAN+rVV10": {"on_each_member's_sign": {"agree": 3, "disagree": 0}, "on_each_pair's_order": {"agree": 3, "disagree": 0}, "mean_difference": 0.02, "mean_absolute_difference_as_percent_of_the_mean_size": 0.5, "mean_absolute_difference_in_changes_between_members_as_percent_of_their_mean_size": 4.7}, "PBEsol against r²SCAN+rVV10": {"on_each_member's_sign": {"agree": 3, "disagree": 0}, "on_each_pair's_order": {"agree": 3, "disagree": 0}, "mean_difference": -0.52, "mean_absolute_difference_as_percent_of_the_mean_size": 11.9, "mean_absolute_difference_in_changes_between_members_as_percent_of_their_mean_size": 13.2}, "LDA against r²SCAN+rVV10": {"on_each_member's_sign": {"agree": 3, "disagree": 0}, "on_each_pair's_order": {"agree": 3, "disagree": 0}, "mean_difference": -0.543, "mean_absolute_difference_as_percent_of_the_mean_size": 12.5, "mean_absolute_difference_in_changes_between_members_as_percent_of_their_mean_size": 9.4}, "HSE06 against r²SCAN+rVV10": {"on_each_member's_sign": {"agree": 3, "disagree": 0}, "on_each_pair's_order": {"agree": 3, "disagree": 0}, "mean_difference": 1.13, "mean_absolute_difference_as_percent_of_the_mean_size": 26.0, "mean_absolute_difference_in_changes_between_members_as_percent_of_their_mean_size": 5.7}}}, {"quantity": "the barrier to uniform reversal by the tetragonal structure, in meV per formula unit", "methods_and_checks": ["DFT, from structures that the learned potential PET-MAD proposed. Each semilocal functional has its own relaxations, and any other method is a single point on those of r²SCAN+rVV10. A barrier is its top over the starting state, so it leaves out the larger climb from any lower structure on the way. Barriers have no measured values. The nearest checks against measurements follow, for r²SCAN+rVV10. The steepest slope of a uniform reversal's energy against its polarisation, on the route where it's least, against the coercive fields along c of (111) HfO2 films with Ce, Y or Zr: 7.7 times as large on 5 values (mark 50%). This missed our marks. Films switch by nuclei and moving walls."], "members": [{"member": "n = 0 (Hf32O64)", "r²SCAN+rVV10": 85.6, "r²SCAN": 84.6, "PBEsol": 79.8, "LDA": 78.9, "HSE06": 80.2, "RPA@r²SCAN": 83.9}, {"member": "n = 1 (Hf29Ta2CaO64)", "r²SCAN+rVV10": 75.3, "r²SCAN": 73.6, "PBEsol": 70.4, "LDA": 69.7, "HSE06": 68.9}, {"member": "n = 2 (Hf26Ta4Ca2O64)", "r²SCAN+rVV10": 68.9, "r²SCAN": 66.7, "PBEsol": 64.3, "LDA": 62.8, "HSE06": 64.0}], "agreement": {"margin": 2.0, "all methods": {"on_each_member's_sign": {"agree": 3, "disagree": 0}, "on_each_pair's_order": {"agree": 3, "disagree": 0}}, "r²SCAN against r²SCAN+rVV10": {"on_each_member's_sign": {"agree": 3, "disagree": 0}, "on_each_pair's_order": {"agree": 3, "disagree": 0}, "mean_difference": -1.63, "mean_absolute_difference_as_percent_of_the_mean_size": 2.1, "mean_absolute_difference_in_changes_between_members_as_percent_of_their_mean_size": 7.2}, "PBEsol against r²SCAN+rVV10": {"on_each_member's_sign": {"agree": 3, "disagree": 0}, "on_each_pair's_order": {"agree": 3, "disagree": 0}, "mean_difference": -5.1, "mean_absolute_difference_as_percent_of_the_mean_size": 6.7, "mean_absolute_difference_in_changes_between_members_as_percent_of_their_mean_size": 7.2}, "LDA against r²SCAN+rVV10": {"on_each_member's_sign": {"agree": 3, "disagree": 0}, "on_each_pair's_order": {"agree": 3, "disagree": 0}, "mean_difference": -6.13, "mean_absolute_difference_as_percent_of_the_mean_size": 8.0, "mean_absolute_difference_in_changes_between_members_as_percent_of_their_mean_size": 6.6}, "HSE06 against r²SCAN+rVV10": {"on_each_member's_sign": {"agree": 3, "disagree": 0}, "on_each_pair's_order": {"agree": 3, "disagree": 0}, "mean_difference": -5.57, "mean_absolute_difference_as_percent_of_the_mean_size": 7.3, "mean_absolute_difference_in_changes_between_members_as_percent_of_their_mean_size": 9.0}}}, {"quantity": "the barrier to uniform reversal across the cation planes, in meV per formula unit", "methods_and_checks": ["DFT, from structures that the learned potential PET-MAD proposed. Each semilocal functional has its own relaxations, and any other method is a single point on those of r²SCAN+rVV10. A barrier is its top over the starting state, so it leaves out the larger climb from any lower structure on the way. Barriers have no measured values. The nearest checks against measurements follow, for r²SCAN+rVV10. The steepest slope of a uniform reversal's energy against its polarisation, on the route where it's least, against the coercive fields along c of (111) HfO2 films with Ce, Y or Zr: 7.7 times as large on 5 values (mark 50%). This missed our marks. Films switch by nuclei and moving walls."], "members": [{"member": "n = 0 (Hf32O64)", "r²SCAN+rVV10": 167.7, "r²SCAN": 182.0, "PBEsol": 170.5, "LDA": 166.2, "HSE06": 200.1, "RPA@r²SCAN": 180.2}, {"member": "n = 1 (Hf29Ta2CaO64)", "r²SCAN+rVV10": 163.6, "r²SCAN": 176.3, "PBEsol": 163.7, "LDA": 161.1, "HSE06": 193.1}, {"member": "n = 2 (Hf26Ta4Ca2O64)", "r²SCAN+rVV10": 158.6, "r²SCAN": 169.7, "PBEsol": 155.4, "LDA": 152.8, "HSE06": 184.9}], "agreement": {"margin": 2.0, "all methods": {"on_each_member's_sign": {"agree": 3, "disagree": 0}, "on_each_pair's_order": {"agree": 3, "disagree": 0}}, "r²SCAN against r²SCAN+rVV10": {"on_each_member's_sign": {"agree": 3, "disagree": 0}, "on_each_pair's_order": {"agree": 3, "disagree": 0}, "mean_difference": 12.7, "mean_absolute_difference_as_percent_of_the_mean_size": 7.8, "mean_absolute_difference_in_changes_between_members_as_percent_of_their_mean_size": 35.2}, "PBEsol against r²SCAN+rVV10": {"on_each_member's_sign": {"agree": 3, "disagree": 0}, "on_each_pair's_order": {"agree": 3, "disagree": 0}, "mean_difference": -0.1, "mean_absolute_difference_as_percent_of_the_mean_size": 1.2, "mean_absolute_difference_in_changes_between_members_as_percent_of_their_mean_size": 65.9}, "LDA against r²SCAN+rVV10": {"on_each_member's_sign": {"agree": 3, "disagree": 0}, "on_each_pair's_order": {"agree": 3, "disagree": 0}, "mean_difference": -3.27, "mean_absolute_difference_as_percent_of_the_mean_size": 2.0, "mean_absolute_difference_in_changes_between_members_as_percent_of_their_mean_size": 47.3}, "HSE06 against r²SCAN+rVV10": {"on_each_member's_sign": {"agree": 3, "disagree": 0}, "on_each_pair's_order": {"agree": 3, "disagree": 0}, "mean_difference": 29.4, "mean_absolute_difference_as_percent_of_the_mean_size": 18.0, "mean_absolute_difference_in_changes_between_members_as_percent_of_their_mean_size": 67.0}}}, {"quantity": "the barrier on the lowest free path found, in meV per formula unit", "methods_and_checks": ["DFT, from structures that the learned potential PET-MAD proposed. Each semilocal functional has its own relaxations, and any other method is a single point on those of r²SCAN+rVV10. A barrier is its top over the starting state, so it leaves out the larger climb from any lower structure on the way. On a free path the rows of atoms needn't reverse in step, so its barrier depends on the cell's size. The main method is r²SCAN+rVV10. The other methods have only the saddle that is highest in the main one. Barriers have no measured values. The nearest checks against measurements follow, for r²SCAN+rVV10. The steepest slope of a uniform reversal's energy against its polarisation, on the route where it's least, against the coercive fields along c of (111) HfO2 films with Ce, Y or Zr: 7.7 times as large on 5 values (mark 50%). This missed our marks. Films switch by nuclei and moving walls."], "members": [{"member": "n = 0 (Hf32O64)", "r²SCAN+rVV10": 60.9, "r²SCAN": 65.4, "PBEsol": 60.0, "LDA": 59.7}, {"member": "n = 1 (Hf29Ta2CaO64)", "r²SCAN+rVV10": 57.3, "PBEsol": 56.2, "LDA": 55.9}, {"member": "n = 2 (Hf26Ta4Ca2O64)", "note": "Its own record lists a doubt. In r²SCAN no saddle was found near the free path's top, so it has no value there.", "r²SCAN+rVV10": 48.2, "PBEsol": 45.2, "LDA": 45.9}]}, {"quantity": "the polarisation that reverses by the tetragonal structure, in μC/cm²", "methods_and_checks": ["DFT, from structures that the learned potential PET-MAD proposed. Each semilocal functional has its own relaxations, and any other method is a single point on those of r²SCAN+rVV10. The nearest checks against measurements follow, for r²SCAN+rVV10. The polarisation by the tetragonal route, against spontaneous ones inferred from Y-doped HfO2 films: 12% off on 3 values (mark 20%). This met our marks. That polarisation, against √3 times the remanent one of (111) HfO2 films with Ce, Y or Zr: 2.1 times as large on 5 values (mark 20%); the changes are 46% off; 2 of 2 go the right way. This missed our marks. A remanent value counts only the part of a film that is polar and switches."], "members": [{"member": "n = 0 (Hf32O64)", "r²SCAN+rVV10": 53.9, "r²SCAN": 52.2, "PBEsol": 54.4, "LDA": 56.9}, {"member": "n = 1 (Hf29Ta2CaO64)", "r²SCAN+rVV10": 54.2, "r²SCAN": 52.0, "PBEsol": 54.4, "LDA": 56.9}, {"member": "n = 2 (Hf26Ta4Ca2O64)", "r²SCAN+rVV10": 53.3, "r²SCAN": 50.8, "PBEsol": 53.5, "LDA": 56.3}], "agreement": {"margin": 0.3, "all methods": {"on_each_member's_sign": {"agree": 3, "disagree": 0}, "on_each_pair's_order": {"agree": 2, "disagree": 0, "too_close_to_tell": 1}}, "r²SCAN against r²SCAN+rVV10": {"on_each_member's_sign": {"agree": 3, "disagree": 0}, "on_each_pair's_order": {"agree": 2, "disagree": 0, "too_close_to_tell": 1}, "mean_difference": -2.13, "mean_absolute_difference_as_percent_of_the_mean_size": 4.0, "mean_absolute_difference_in_changes_between_members_as_percent_of_their_mean_size": 88.9}, "PBEsol against r²SCAN+rVV10": {"on_each_member's_sign": {"agree": 3, "disagree": 0}, "on_each_pair's_order": {"agree": 2, "disagree": 0, "too_close_to_tell": 1}, "mean_difference": 0.3, "mean_absolute_difference_as_percent_of_the_mean_size": 0.6, "mean_absolute_difference_in_changes_between_members_as_percent_of_their_mean_size": 33.3}, "LDA against r²SCAN+rVV10": {"on_each_member's_sign": {"agree": 3, "disagree": 0}, "on_each_pair's_order": {"agree": 2, "disagree": 0, "too_close_to_tell": 1}, "mean_difference": 2.9, "mean_absolute_difference_as_percent_of_the_mean_size": 5.4, "mean_absolute_difference_in_changes_between_members_as_percent_of_their_mean_size": 33.3}}}, {"quantity": "the polarisation that reverses across the cation planes, in μC/cm²", "methods_and_checks": ["DFT, from structures that the learned potential PET-MAD proposed. Each semilocal functional has its own relaxations, and any other method is a single point on those of r²SCAN+rVV10. The nearest checks against measurements follow, for r²SCAN+rVV10. The polarisation by the tetragonal route, against spontaneous ones inferred from Y-doped HfO2 films: 12% off on 3 values (mark 20%). This met our marks. That polarisation, against √3 times the remanent one of (111) HfO2 films with Ce, Y or Zr: 2.1 times as large on 5 values (mark 20%); the changes are 46% off; 2 of 2 go the right way. This missed our marks. A remanent value counts only the part of a film that is polar and switches."], "members": [{"member": "n = 0 (Hf32O64)", "r²SCAN+rVV10": 68.2, "r²SCAN": 69.3, "PBEsol": 67.7, "LDA": 67.4}, {"member": "n = 1 (Hf29Ta2CaO64)", "r²SCAN+rVV10": 67.9, "r²SCAN": 69.3, "PBEsol": 67.7, "LDA": 67.3}, {"member": "n = 2 (Hf26Ta4Ca2O64)", "r²SCAN+rVV10": 68.6, "r²SCAN": 70.4, "PBEsol": 68.6, "LDA": 68.0}], "agreement": {"margin": 0.3, "all methods": {"on_each_member's_sign": {"agree": 3, "disagree": 0}, "on_each_pair's_order": {"agree": 2, "disagree": 0, "too_close_to_tell": 1}}, "r²SCAN against r²SCAN+rVV10": {"on_each_member's_sign": {"agree": 3, "disagree": 0}, "on_each_pair's_order": {"agree": 2, "disagree": 0, "too_close_to_tell": 1}, "mean_difference": 1.43, "mean_absolute_difference_as_percent_of_the_mean_size": 2.1, "mean_absolute_difference_in_changes_between_members_as_percent_of_their_mean_size": 100.0}, "PBEsol against r²SCAN+rVV10": {"on_each_member's_sign": {"agree": 3, "disagree": 0}, "on_each_pair's_order": {"agree": 2, "disagree": 0, "too_close_to_tell": 1}, "mean_difference": -0.233, "mean_absolute_difference_as_percent_of_the_mean_size": 0.3, "mean_absolute_difference_in_changes_between_members_as_percent_of_their_mean_size": 71.4}, "LDA against r²SCAN+rVV10": {"on_each_member's_sign": {"agree": 3, "disagree": 0}, "on_each_pair's_order": {"agree": 2, "disagree": 0, "too_close_to_tell": 1}, "mean_difference": -0.667, "mean_absolute_difference_as_percent_of_the_mean_size": 1.0, "mean_absolute_difference_in_changes_between_members_as_percent_of_their_mean_size": 28.6}}}]}